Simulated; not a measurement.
{"material": "amorphous Ba₀.₉Al₀.₁O₁.₀₅ on 3C-SiC", "family": "amorphous insulators on silicon, germanium and other cubic channels", "design": {"channel": "3C-SiC", "host": "Ba", "guest": "Al", "share": 0.1, "nitrogen": 0}, "what": "one periodic stack of amorphous Ba₀.₉Al₀.₁O₁.₀₅ and 3C-SiC(001), with two interfaces", "formula": "Al4Ba32C60O58Si70", "method": "A stack is periodic, with two abrupt interfaces on 3C-SiC(001), and has no native oxide, interlayer, hydrogen or fixed charge. Both of the channel's faces end in Si. The insulator has just enough extra anions to take the electrons of the faces' cut bonds. The insulator was melted and quenched between the faces by the learned potential PET-MAD, with every mass set to 25 u, under restraints that keep the channel whole, its back bonds free of anions, the anions apart and the film unpolarised. Then r²SCAN relaxed it for up to about eight steps at one k-point, with the channel's inner planes held, and lined up the two sides by the potentials at their atoms. The insulator's edges are medians over 6 cells of the glass alone, which PET-MAD quenched and r²SCAN relaxed. They are from PBE0 with 1/ε∞ of exact exchange, in one snapshot of PET-MAD's zero-point and 300 K vibrations. The channel's edges are HSE06's at r²SCAN's lattice, with the valence edge raised as spin–orbit coupling raises r²SCAN's. The code is our DFT code, but for the channel's lattice and spin–orbit shift and the glass's ε∞, which are VASP's.", "check_against_measurements": {"summary": "This method failed its check, against internal photoemission from one group on 12 channels and photoemission from seven groups on silicon. Between channels, a change in the insulator's conduction edge over the channel's valence edge was 0.68 eV off (root mean square), where 0.5 was allowed and predicting no change gives 0.70. A change of insulator was 0.69 eV off for electrons, against 0.64, and 0.87 for holes, against 0.92. Without silica, both were about twice as far off as predicting no change. Against internal photoemission, the conduction edges of insulators other than silica lay 0.5 eV too low on silicon, on average, and 0.5 eV too high on germanium. Barriers for holes were 0.7 eV too high on average, and Al₂O₃'s and HfO₂'s on silicon 0.9 to 2.3 eV too high. Nine of the alloy channels weren't compared, SiGe among them. The channel's gap, which the barrier for electrons subtracts, is unchecked, as are the density, the permittivity and the bonds.", "properties": {}}, "caveats": ["The potential feels no long-range field, and it sets where the ions near the interface end up, and so the interface's dipole. Melting eight pairs again in r²SCAN moved their mean barriers by up to 0.7 eV, and the standard errors leave that out.", "A stack has a gap if r²SCAN gives it over 0.3 eV at its one k-point. The others are averaged in, and the mean is unsound if they are the majority.", "By our own rule, a cell is partly crystallised if its cations' strongest Bragg peak is over half a perfect crystal's. Glassy ones have 0.15 to 0.4 of it, and some lie between.", "The hybrid's gaps of these glasses can miss those of real films by about 2 eV either way. Silica's is 9.9 eV against a measured 8.9 (Afanas'ev and Stesmans, 2000)."], "this_stack": {"electron_barrier_ev": 2.083, "hole_barrier_ev": -0.193, "r2scan_gap_at_one_k_point_ev": 1.646}, "mean_of_all_stacks": {"electron_barrier_ev": 1.633, "hole_barrier_ev": 0.257, "percent_with_a_gap": 100.0}, "partly_crystallised": false, "strongest_bragg_peak_of_the_cations": 0.427, "mean_atom_of_the_channel_faces": {"bonds_to_insulator_anions": 2.0, "bonds_to_insulator_cations": 0.0, "bonds_along_the_face": 0.0, "share_with_under_four_bonds": 0.0}, "largest_force_left_ev_angstrom": 0.217, "quench_ps": 13.8, "structure_from_learned_potential": {"lattice_angstrom": [[8.708, 4.354, 0.0], [-4.354, 8.708, 0.0], [0.0, 0.0, 39.178]], "sites_fractional": [["Si", 0.9776, 0.9931, 0.3292], ["Si", 0.2656, 0.085, 0.3408], ["Si", 0.184, 0.394, 0.3292], ["Si", 0.4678, 0.4984, 0.3409], ["Si", 0.4039, 0.8021, 0.3315], ["Si", 0.6935, 0.8994, 0.3315], ["Si", 0.6211, 0.2155, 0.3365], ["Si", 0.9093, 0.3032, 0.3296], ["Si", 0.832, 0.6078, 0.3362], ["Si", 0.1145, 0.7054, 0.3296], ["C", 0.2448, 0.2387, 0.3074], ["C", 0.3445, 0.9544, 0.3079], ["C", 0.4496, 0.6464, 0.3075], ["C", 0.5494, 0.3581, 0.3094], ["C", 0.6472, 0.0562, 0.3071], ["C", 0.7528, 0.7472, 0.3069], ["C", 0.8555, 0.4568, 0.3057], ["C", 0.9457, 0.1489, 0.3034], ["C", 0.0485, 0.8499, 0.3036], ["C", 0.1505, 0.5504, 0.3035], ["Si", 0.0997, 0.1964, 0.2771], ["Si", 0.2004, 0.9023, 0.2773], ["Si", 0.3031, 0.5993, 0.2772], ["Si", 0.4005, 0.2974, 0.2798], ["Si", 0.4963, 0.0045, 0.2789], ["Si", 0.6009, 0.6957, 0.2788], ["Si", 0.6982, 0.4052, 0.2791], ["Si", 0.7952, 0.1008, 0.2769], ["Si", 0.8981, 0.798, 0.2769], ["Si", 0.0002, 0.5018, 0.2764], ["C", 0.15, 0.05, 0.2501], ["C", 0.45, 0.15, 0.2501], ["C", 0.35, 0.45, 0.2501], ["C", 0.65, 0.55, 0.2501], ["C", 0.55, 0.85, 0.2501], ["C", 0.85, 0.95, 0.2501], ["C", 0.75, 0.25, 0.2501], ["C", 0.05, 0.35, 0.2501], ["C", 0.95, 0.65, 0.2501], ["C", 0.25, 0.75, 0.2501], ["Si", 0.0, 0.0, 0.2223], ["Si", 0.3, 0.1, 0.2223], ["Si", 0.2, 0.4, 0.2223], ["Si", 0.5, 0.5, 0.2223], ["Si", 0.4, 0.8, 0.2223], ["Si", 0.7, 0.9, 0.2223], ["Si", 0.6, 0.2, 0.2223], ["Si", 0.9, 0.3, 0.2223], ["Si", 0.8, 0.6, 0.2223], ["Si", 0.1, 0.7, 0.2223], ["C", 0.25, 0.25, 0.1945], ["C", 0.35, 0.95, 0.1945], ["C", 0.45, 0.65, 0.1945], ["C", 0.55, 0.35, 0.1945], ["C", 0.65, 0.05, 0.1945], ["C", 0.75, 0.75, 0.1945], ["C", 0.85, 0.45, 0.1945], ["C", 0.95, 0.15, 0.1945], ["C", 0.05, 0.85, 0.1945], ["C", 0.15, 0.55, 0.1945], ["Si", 0.1, 0.2, 0.1667], ["Si", 0.2, 0.9, 0.1667], ["Si", 0.3, 0.6, 0.1667], ["Si", 0.4, 0.3, 0.1667], ["Si", 0.5, 1.0, 0.1667], ["Si", 0.6, 0.7, 0.1667], ["Si", 0.7, 0.4, 0.1667], ["Si", 0.8, 0.1, 0.1667], ["Si", 0.9, 0.8, 0.1667], ["Si", 1.0, 0.5, 0.1667], ["C", 0.15, 0.05, 0.1389], ["C", 0.45, 0.15, 0.1389], ["C", 0.35, 0.45, 0.1389], ["C", 0.65, 0.55, 0.1389], ["C", 0.55, 0.85, 0.1389], ["C", 0.85, 0.95, 0.1389], ["C", 0.75, 0.25, 0.1389], ["C", 0.05, 0.35, 0.1389], ["C", 0.95, 0.65, 0.1389], ["C", 0.25, 0.75, 0.1389], ["Si", 0.0, 0.0, 0.1111], ["Si", 0.3, 0.1, 0.1111], ["Si", 0.2, 0.4, 0.1111], ["Si", 0.5, 0.5, 0.1111], ["Si", 0.4, 0.8, 0.1111], ["Si", 0.7, 0.9, 0.1111], ["Si", 0.6, 0.2, 0.1111], ["Si", 0.9, 0.3, 0.1111], ["Si", 0.8, 0.6, 0.1111], ["Si", 0.1, 0.7, 0.1111], ["C", 0.25, 0.25, 0.0834], ["C", 0.35, 0.95, 0.0834], ["C", 0.45, 0.65, 0.0834], ["C", 0.55, 0.35, 0.0834], ["C", 0.65, 0.05, 0.0834], ["C", 0.75, 0.75, 0.0834], ["C", 0.85, 0.45, 0.0834], ["C", 0.95, 0.15, 0.0834], ["C", 0.05, 0.85, 0.0834], ["C", 0.15, 0.55, 0.0834], ["Si", 0.096, 0.1961, 0.0543], ["Si", 0.2007, 0.8972, 0.0559], ["Si", 0.3016, 0.5975, 0.0565], ["Si", 0.4003, 0.2988, 0.0562], ["Si", 0.4999, 0.0014, 0.056], ["Si", 0.5981, 0.7039, 0.0565], ["Si", 0.6998, 0.4027, 0.0558], ["Si", 0.8043, 0.1034, 0.0542], ["Si", 0.9011, 0.8033, 0.0561], ["Si", 0.9987, 0.4976, 0.0561], ["C", 0.1496, 0.0425, 0.0269], ["C", 0.45, 0.1512, 0.0275], ["C", 0.3508, 0.4473, 0.0281], ["C", 0.6467, 0.5559, 0.0289], ["C", 0.5503, 0.8534, 0.0278], ["C", 0.8562, 0.9519, 0.026], ["C", 0.7517, 0.2582, 0.026], ["C", 0.0434, 0.3482, 0.0257], ["C", 0.9505, 0.6504, 0.0299], ["C", 0.2535, 0.7445, 0.0285], ["Si", 0.0148, 0.9682, 0.9958], ["Si", 0.3001, 0.0948, 0.0014], ["Si", 0.2012, 0.3933, 0.002], ["Si", 0.4999, 0.5024, 0.0016], ["Si", 0.4009, 0.799, 0.0014], ["Si", 0.6996, 0.9098, 0.0011], ["Si", 0.6, 0.2043, 0.0009], ["Si", 0.8853, 0.3336, 0.9951], ["Si", 0.794, 0.6236, 0.0039], ["Si", 0.1054, 0.6806, 0.003], ["Ba", 0.8013, 0.7501, 0.4216], ["O", 0.7792, 0.2567, 0.3527], ["O", 0.6503, 0.4258, 0.8531], ["Ba", 0.351, 0.1828, 0.5939], ["Ba", 0.3081, 0.7457, 0.4205], ["O", 0.3631, 0.9789, 0.5488], ["O", 0.499, 0.3031, 0.546], ["Ba", 0.0689, 0.2238, 0.6524], ["O", 0.6889, 0.6059, 0.7954], ["Ba", 0.8745, 0.3105, 0.4855], ["O", 0.424, 0.6069, 0.7215], ["O", 0.0678, 0.6117, 0.796], ["O", 0.4854, 0.6945, 0.5501], ["O", 0.7901, 0.1336, 0.4415], ["Ba", 0.7106, 0.3589, 0.6575], ["O", 0.1105, 0.2552, 0.4633], ["Ba", 0.3009, 0.3388, 0.4192], ["O", 0.2942, 0.5557, 0.4625], ["O", 0.3179, 0.0897, 0.3794], ["O", 0.2898, 0.7905, 0.6041], ["O", 0.8386, 0.9461, 0.3529], ["Ba", 0.4796, 0.7706, 0.7727], ["O", 0.0589, 0.8119, 0.9809], ["Al", 0.9436, 0.3063, 0.5657], ["O", 0.5602, 0.1877, 0.628], ["O", 0.8373, 0.4936, 0.9806], ["O", 0.011, 0.0468, 0.9612], ["O", 0.451, 0.6498, 0.9814], ["Ba", 0.8747, 0.7841, 0.7799], ["O", 0.6484, 0.0565, 0.9811], ["Ba", 0.2865, 0.3517, 0.5081], ["O", 0.0542, 0.8194, 0.4455], ["Ba", 0.105, 0.5768, 0.5939], ["Ba", 0.4926, 0.0538, 0.6783], ["Ba", 0.569, 0.1041, 0.5134], ["O", 0.1035, 0.0372, 0.3534], ["Ba", 0.3985, 0.6292, 0.6551], ["O", 0.551, 0.3554, 0.9806], ["O", 0.9064, 0.4704, 0.548], ["O", 0.4707, 0.2437, 0.4625], ["O", 0.1846, 0.7374, 0.5407], ["O", 0.0261, 0.9537, 0.6051], ["Ba", 0.2362, 0.5324, 0.8357], ["O", 0.2561, 0.7527, 0.3519], ["O", 0.8639, 0.6956, 0.7224], ["O", 0.0473, 0.348, 0.3524], ["O", 0.7493, 0.0101, 0.669], ["Ba", 0.7619, 0.059, 0.6024], ["O", 0.5052, 0.5394, 0.3792], ["Ba", 0.8261, 0.772, 0.6614], ["O", 0.9278, 0.3548, 0.7006], ["O", 0.1251, 0.2843, 0.5643], ["Ba", 0.0582, 0.6374, 0.4896], ["O", 0.1536, 0.5377, 0.9814], ["O", 0.0933, 0.738, 0.6528], ["O", 0.5409, 0.809, 0.4474], ["O", 0.6501, 0.9646, 0.7723], ["O", 0.9836, 0.6651, 0.3531], ["Ba", 0.3651, 0.3771, 0.7369], ["O", 0.3107, 0.439, 0.3528], ["Ba", 0.5947, 0.1783, 0.8087], ["Ba", 0.0281, 0.063, 0.4236], ["O", 0.4516, 0.4076, 0.7981], ["Al", 0.5621, 0.5248, 0.8223], ["Ba", 0.7217, 0.4727, 0.7391], ["O", 0.2242, 0.4299, 0.6532], ["Al", 0.3433, 0.7999, 0.5598], ["Ba", 0.0864, 0.9994, 0.5433], ["Ba", 0.5546, 0.0474, 0.4218], ["Ba", 0.7693, 0.4361, 0.9117], ["O", 0.6464, 0.5935, 0.6361], ["O", 0.7458, 0.7618, 0.9814], ["O", 0.984, 0.3814, 0.8818], ["Ba", 0.6878, 0.3861, 0.4116], ["O", 0.2512, 0.2463, 0.9805], ["O", 0.8805, 0.3008, 0.6083], ["O", 0.3509, 0.9477, 0.9814], ["O", 0.7878, 0.5521, 0.46], ["O", 0.8908, 0.2749, 0.9573], ["Al", 0.1632, 0.8816, 0.6298], ["Ba", 0.0897, 0.2098, 0.9203], ["O", 0.7619, 0.5746, 0.3713], ["O", 0.8614, 0.1675, 0.5432], ["Ba", 0.6442, 0.5011, 0.5735], ["O", 0.5708, 0.2606, 0.7156], ["Ba", 0.8003, 0.1119, 0.7297], ["O", 0.7889, 0.2705, 0.7817], ["O", 0.249, 0.0152, 0.6518], ["Ba", 0.8935, 0.4319, 0.8219], ["O", 0.5489, 0.8529, 0.3533], ["Ba", 0.083, 0.5698, 0.7047], ["O", 0.4449, 0.6591, 0.8316], ["O", 0.5428, 0.2135, 0.3715], ["Ba", 0.5389, 0.6225, 0.4883]]}, "structure_after_r2scan": {"lattice_angstrom": [[8.708, 4.354, 0.0], [-4.354, 8.708, 0.0], [0.0, 0.0, 39.178]], "sites_fractional": [["Si", 0.979, 0.9938, 0.3292], ["Si", 0.2687, 0.0819, 0.34], ["Si", 0.1855, 0.3941, 0.3292], ["Si", 0.4704, 0.4979, 0.3405], ["Si", 0.4034, 0.8019, 0.3313], ["Si", 0.6947, 0.8985, 0.3313], ["Si", 0.62, 0.2153, 0.3368], ["Si", 0.9091, 0.3028, 0.3296], ["Si", 0.8316, 0.6049, 0.3366], ["Si", 0.1143, 0.7052, 0.3298], ["C", 0.2457, 0.2388, 0.3071], ["C", 0.3449, 0.9529, 0.307], ["C", 0.4496, 0.6463, 0.3071], ["C", 0.5498, 0.357, 0.3091], ["C", 0.6472, 0.0557, 0.3071], ["C", 0.7529, 0.7457, 0.3069], ["C", 0.8557, 0.4559, 0.3054], ["C", 0.9459, 0.1489, 0.3033], ["C", 0.0488, 0.8498, 0.3035], ["C", 0.1507, 0.5504, 0.3035], ["Si", 0.1001, 0.1963, 0.2773], ["Si", 0.2002, 0.902, 0.2774], ["Si", 0.303, 0.5991, 0.2774], ["Si", 0.4008, 0.2975, 0.28], ["Si", 0.4967, 0.004, 0.279], ["Si", 0.6009, 0.6955, 0.279], ["Si", 0.6986, 0.4046, 0.2793], ["Si", 0.7951, 0.101, 0.2772], ["Si", 0.8983, 0.7975, 0.2772], ["Si", 0.0004, 0.502, 0.2767], ["C", 0.15, 0.05, 0.2501], ["C", 0.45, 0.15, 0.2501], ["C", 0.35, 0.45, 0.2501], ["C", 0.65, 0.55, 0.2501], ["C", 0.55, 0.85, 0.2501], ["C", 0.85, 0.95, 0.2501], ["C", 0.75, 0.25, 0.2501], ["C", 0.05, 0.35, 0.2501], ["C", 0.95, 0.65, 0.2501], ["C", 0.25, 0.75, 0.2501], ["Si", 0.0, 0.0, 0.2223], ["Si", 0.3, 0.1, 0.2223], ["Si", 0.2, 0.4, 0.2223], ["Si", 0.5, 0.5, 0.2223], ["Si", 0.4, 0.8, 0.2223], ["Si", 0.7, 0.9, 0.2223], ["Si", 0.6, 0.2, 0.2223], ["Si", 0.9, 0.3, 0.2223], ["Si", 0.8, 0.6, 0.2223], ["Si", 0.1, 0.7, 0.2223], ["C", 0.25, 0.25, 0.1945], ["C", 0.35, 0.95, 0.1945], ["C", 0.45, 0.65, 0.1945], ["C", 0.55, 0.35, 0.1945], ["C", 0.65, 0.05, 0.1945], ["C", 0.75, 0.75, 0.1945], ["C", 0.85, 0.45, 0.1945], ["C", 0.95, 0.15, 0.1945], ["C", 0.05, 0.85, 0.1945], ["C", 0.15, 0.55, 0.1945], ["Si", 0.1, 0.2, 0.1667], ["Si", 0.2, 0.9, 0.1667], ["Si", 0.3, 0.6, 0.1667], ["Si", 0.4, 0.3, 0.1667], ["Si", 0.5, 1.0, 0.1667], ["Si", 0.6, 0.7, 0.1667], ["Si", 0.7, 0.4, 0.1667], ["Si", 0.8, 0.1, 0.1667], ["Si", 0.9, 0.8, 0.1667], ["Si", 1.0, 0.5, 0.1667], ["C", 0.15, 0.05, 0.1389], ["C", 0.45, 0.15, 0.1389], ["C", 0.35, 0.45, 0.1389], ["C", 0.65, 0.55, 0.1389], ["C", 0.55, 0.85, 0.1389], ["C", 0.85, 0.95, 0.1389], ["C", 0.75, 0.25, 0.1389], ["C", 0.05, 0.35, 0.1389], ["C", 0.95, 0.65, 0.1389], ["C", 0.25, 0.75, 0.1389], ["Si", 0.0, 0.0, 0.1111], ["Si", 0.3, 0.1, 0.1111], ["Si", 0.2, 0.4, 0.1111], ["Si", 0.5, 0.5, 0.1111], ["Si", 0.4, 0.8, 0.1111], ["Si", 0.7, 0.9, 0.1111], ["Si", 0.6, 0.2, 0.1111], ["Si", 0.9, 0.3, 0.1111], ["Si", 0.8, 0.6, 0.1111], ["Si", 0.1, 0.7, 0.1111], ["C", 0.25, 0.25, 0.0834], ["C", 0.35, 0.95, 0.0834], ["C", 0.45, 0.65, 0.0834], ["C", 0.55, 0.35, 0.0834], ["C", 0.65, 0.05, 0.0834], ["C", 0.75, 0.75, 0.0834], ["C", 0.85, 0.45, 0.0834], ["C", 0.95, 0.15, 0.0834], ["C", 0.05, 0.85, 0.0834], ["C", 0.15, 0.55, 0.0834], ["Si", 0.096, 0.1966, 0.0542], ["Si", 0.1999, 0.8977, 0.0555], ["Si", 0.3016, 0.5977, 0.0562], ["Si", 0.4003, 0.2991, 0.0559], ["Si", 0.5, 0.001, 0.0558], ["Si", 0.598, 0.7034, 0.0563], ["Si", 0.7007, 0.4022, 0.0553], ["Si", 0.8044, 0.103, 0.0539], ["Si", 0.901, 0.8024, 0.056], ["Si", 0.9986, 0.498, 0.056], ["C", 0.1476, 0.043, 0.0263], ["C", 0.4505, 0.1509, 0.0277], ["C", 0.3508, 0.4476, 0.028], ["C", 0.6464, 0.5557, 0.0288], ["C", 0.5497, 0.8528, 0.0279], ["C", 0.8547, 0.95, 0.0266], ["C", 0.7543, 0.2574, 0.0252], ["C", 0.045, 0.3494, 0.0263], ["C", 0.9498, 0.6499, 0.0297], ["C", 0.2531, 0.7448, 0.0286], ["Si", 0.0087, 0.967, 0.9957], ["Si", 0.3007, 0.0942, 0.0018], ["Si", 0.2008, 0.3941, 0.0019], ["Si", 0.4999, 0.5022, 0.0014], ["Si", 0.4004, 0.7983, 0.0013], ["Si", 0.6996, 0.9091, 0.0012], ["Si", 0.6005, 0.2043, 0.0007], ["Si", 0.8927, 0.3344, 0.9945], ["Si", 0.7932, 0.6221, 0.0035], ["Si", 0.1051, 0.6814, 0.0029], ["Ba", 0.8316, 0.7302, 0.4241], ["O", 0.7783, 0.2558, 0.3521], ["O", 0.7138, 0.3928, 0.8517], ["Ba", 0.4032, 0.1941, 0.5927], ["Ba", 0.3455, 0.7225, 0.4197], ["O", 0.4098, 0.9751, 0.5489], ["O", 0.5436, 0.3109, 0.5428], ["Ba", 0.1222, 0.2071, 0.649], ["O", 0.7477, 0.5629, 0.7925], ["Ba", 0.9084, 0.2947, 0.4838], ["O", 0.4482, 0.5679, 0.72], ["O", 0.1241, 0.5776, 0.7964], ["O", 0.5626, 0.709, 0.5516], ["O", 0.8162, 0.1227, 0.4389], ["Ba", 0.7656, 0.3251, 0.6544], ["O", 0.1403, 0.2338, 0.4598], ["Ba", 0.324, 0.3177, 0.4169], ["O", 0.3271, 0.5321, 0.4614], ["O", 0.3266, 0.0774, 0.3777], ["O", 0.3506, 0.7769, 0.6041], ["O", 0.8396, 0.9458, 0.3523], ["Ba", 0.5382, 0.7279, 0.7698], ["O", 0.0605, 0.8127, 0.9808], ["Al", 0.9916, 0.2783, 0.5628], ["O", 0.617, 0.1552, 0.6246], ["O", 0.8343, 0.491, 0.9805], ["O", 0.9831, 0.0389, 0.9608], ["O", 0.4501, 0.6499, 0.9815], ["Ba", 0.9289, 0.7493, 0.7801], ["O", 0.6475, 0.0552, 0.9814], ["Ba", 0.3205, 0.318, 0.5048], ["O", 0.0856, 0.7967, 0.446], ["Ba", 0.1616, 0.5618, 0.5916], ["Ba", 0.5426, 0.0207, 0.673], ["Ba", 0.6125, 0.0941, 0.5139], ["O", 0.1064, 0.0387, 0.3527], ["Ba", 0.4529, 0.6021, 0.6519], ["O", 0.5494, 0.3542, 0.981], ["O", 0.9683, 0.4463, 0.5454], ["O", 0.4982, 0.2173, 0.4602], ["O", 0.2599, 0.7169, 0.5389], ["O", 0.0714, 0.9065, 0.6038], ["Ba", 0.296, 0.4975, 0.8354], ["O", 0.2564, 0.7527, 0.3516], ["O", 0.928, 0.6657, 0.722], ["O", 0.0478, 0.3481, 0.3517], ["O", 0.8007, 0.9718, 0.6666], ["Ba", 0.815, 0.0231, 0.5996], ["O", 0.5092, 0.5399, 0.3784], ["Ba", 0.8901, 0.7394, 0.6592], ["O", 0.9911, 0.3266, 0.6989], ["O", 0.1688, 0.2381, 0.56], ["Ba", 0.1057, 0.6209, 0.4913], ["O", 0.1534, 0.5388, 0.9816], ["O", 0.1624, 0.7153, 0.6545], ["O", 0.5752, 0.7924, 0.4465], ["O", 0.7072, 0.9243, 0.7718], ["O", 0.983, 0.6647, 0.3528], ["Ba", 0.4263, 0.3339, 0.7373], ["O", 0.3132, 0.4391, 0.3524], ["Ba", 0.6618, 0.1383, 0.8087], ["Ba", 0.0545, 0.0402, 0.4233], ["O", 0.5117, 0.3638, 0.7978], ["Al", 0.6224, 0.485, 0.8203], ["Ba", 0.7944, 0.4306, 0.7363], ["O", 0.2835, 0.4093, 0.6386], ["Al", 0.4069, 0.7952, 0.5602], ["Ba", 0.1388, 0.9763, 0.5422], ["Ba", 0.5864, 0.0302, 0.4204], ["Ba", 0.8251, 0.4443, 0.9087], ["O", 0.7055, 0.5622, 0.6346], ["O", 0.7457, 0.7618, 0.9815], ["O", 0.0366, 0.3595, 0.8819], ["Ba", 0.6934, 0.3766, 0.4137], ["O", 0.2509, 0.2452, 0.981], ["O", 0.9316, 0.2724, 0.6055], ["O", 0.3505, 0.9475, 0.9813], ["O", 0.8054, 0.5309, 0.4609], ["O", 0.9242, 0.2859, 0.9567], ["Al", 0.2176, 0.8595, 0.6293], ["Ba", 0.1103, 0.1815, 0.9211], ["O", 0.7655, 0.5657, 0.3716], ["O", 0.8975, 0.1461, 0.5405], ["Ba", 0.7073, 0.4936, 0.5706], ["O", 0.6305, 0.2252, 0.7128], ["Ba", 0.85, 0.069, 0.7265], ["O", 0.8534, 0.2281, 0.7799], ["O", 0.2921, 0.0023, 0.6501], ["Ba", 0.9544, 0.3934, 0.8201], ["O", 0.5491, 0.852, 0.3523], ["Ba", 0.1505, 0.5491, 0.705], ["O", 0.5067, 0.62, 0.8296], ["O", 0.5427, 0.2142, 0.3719], ["Ba", 0.5629, 0.6119, 0.4912]]}, "definitions": "The barrier for holes is the channel's valence edge less the insulator's, and that for electrons is the insulator's conduction edge less the channel's. By our own rule, the glass's valence edge passes over one filled level for every 20 anions, which in oxides usually puts it 0.2 to 0.7 eV under the highest, and with nitrogen can put it further. Its conduction edge passes over up to as many empty levels that are spread over fewer than ten atoms.", "run_times": ["r²SCAN and HSE06 on the channel's crystal in our DFT code (8 atoms): 9 s on 16 vCPUs (AMD EPYC).", "melt, quench and vibrations of the glass with PET-MAD, 6 runs (90 atoms): 2,175 to 2,946 s each on 4 vCPUs (AMD EPYC).", "r²SCAN relaxation of the glass in our DFT code, 6 runs (90 atoms): 245 to 1,020 s each on 16 vCPUs (AMD EPYC, Intel Xeon).", "levels of the glass in our DFT code, once with HSE06 and twice with dielectric-dependent PBE0, 6 runs (90 atoms): 290 to 783 s each on 16 vCPUs (AMD EPYC, Intel Xeon).", "melt and quench of the insulator on the channel with PET-MAD, 10 runs (224 atoms): 1,089 to 1,549 s each on 16 vCPUs (AMD EPYC).", "r²SCAN relaxation of the stack in our DFT code, 10 runs (224 atoms): 145 to 500 s each on 16 vCPUs (AMD EPYC, Intel Xeon)."]}